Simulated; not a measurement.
{"material": "amorphous SiO₂/largely crystalline HfO₂ with an oxide layer of 75% Dy and 25% B", "family": "dipole layers between amorphous silica and largely crystalline hafnia", "design": {"dopant": "Dy", "codopant": "B", "share": 25}, "added_cations_1e14_per_cm2": {"B": 1.81, "Dy": 5.44}, "method": "Learned potentials made this structure. NEP89 quenched the two films, and PET-MAD relaxed them, and then, with every mass set to 25 u, melted the middle of the stack at 5000 K, held it at 3200 K for 4.5 ps, cooled it to 1400 K in 9 ps and then to 100 K, and relaxed it. r²SCAN in our DFT code at 500 eV (PAW, Γ point, dipole correction) then relaxed it for up to 12 steps, towards 0.12 eV/Å. Atoms tagged 0 stayed where the potentials put them, and those tagged 2 moved as one body. The undoped stacks' and crystalline oxides' values were calculated beforehand in our DFT code, with the same PAW files. A threshold shift is the vacuum step of a blank, which is the same stack with a layer of HfO₂, less this stack's. The learned potential is poor for open 4f shells, so it melted Y in place of Dy, and only the DFT relaxation tells the two apart. There Dy is trivalent, with its 4f electrons held in the core, so their levels are left out of the gap.", "check_against_measurements": "This method missed its check: for six elements, differences between mean shifts were 0.32 V off, where 0.25 was allowed and predicting no change gives 0.44. That supports a large change's direction, and not its size. The other quantities are unchecked. No measured shift was compared for B. Measured with Dy alone, in other stacks: about −0.25 V from a 1 nm cap, of which an unknown share reached the interface (Van Elshocht et al., Journal of Vacuum Science and Technology B 27, 209, 2009).", "limits": "There is no silicon channel, gate metal or fixed charge, and the layer was put at the interface by hand. The potentials have no explicit long-range electrostatics. PET-MAD's energies favour large dipoles more than r²SCAN's do, so it probably exaggerates differences between layers. The slab's free faces can set its gap. The melt's height is fixed by an assumed volume for each oxide, which the added thickness mostly repeats.", "note": "This is one small glass. Its step scatters from glass to glass by 0.6 to 1.2 V, depending on the layer, so only the mean of many is a prediction. A state's shares are as our DFT code divides it among the atoms, and another division would give other shares.", "caution": "Some of these results are doubtful; see the notes after them.", "zero_of_the_shifts": "The blank only adds HfO₂ to HfO₂, which should shift nothing, yet its vacuum step lies 0.26 ± 0.05 V from that of the stack with no layer, for an unknown cause. So the zero of these shifts is unsure by about that much, and those from the blank were mostly more negative than the measured ones. This layer's mean shift is negative from the blank and positive from the stack with no layer, so the calculation doesn't show which way it moves a threshold.", "threshold_shift_of_all_cells_V": {"mean": -0.259, "standard_error": 0.069, "cells": 128, "mean_from_the_stack_with_no_layer": 0.006}, "r2SCAN": {"vacuum_step_hafnia_less_silica_eV": -1.929, "slab_gap_eV": 3.834, "highest_filled_state_shares": {"O": 0.96, "Si": 0.03, "Hf": 0.0, "Dy": 0.01, "B": 0.0}, "lowest_empty_state_shares": {"O": 0.39, "Si": 0.0, "Hf": 0.61, "Dy": 0.0, "B": 0.0}, "threshold_shift_V": 0.409, "largest_force_left_eV_per_angstrom": 0.113, "dopants": {"B": {"effective_coordination_number": 2.97, "oxygen_bond_angstrom": 1.372, "share_of_its_oxygens_on_Si": 0.17, "share_of_its_oxygens_on_Hf": 0.83}, "Dy": {"effective_coordination_number": 4.78, "oxygen_bond_angstrom": 2.256, "share_of_its_oxygens_on_Si": 0.48, "share_of_its_oxygens_on_Hf": 0.56}}, "Si_O_Si_bridges": 41, "oxygens_on_one_Si": 14, "O_O_bonds": 0}, "structure_from_the_learned_potentials": {"cell_angstrom": [10.5, 10.5, 29.0], "elements": "O Si O Si O O O Si O O Si Si O O Si Si O Si O Si O O O O O O Si O O Si Si O Si O O O O O O O O O Si O Si Si Si Si O O O O O O O O Si Si O O O O Si Si O O Si O O O O Si O O Hf O Hf O O O O O O O Hf Hf O Hf O O O O O O O O O O O Hf O Hf O O O Hf Hf O Hf O Hf O O O O Hf O O O O O Hf Hf Hf O Hf O Hf O O O O O Hf Hf O Hf Hf Hf O Hf O Hf O O O Dy Dy Dy O O B Dy O O B O O O O Dy O Dy O", "tags": "10011010111001110001011000111001110010000001100101111000100010110011111012112111111111122212211122222221211122212221212122211111222121122221112211111111111111111111", "positions_angstrom": [[7.483, 2.932, 14.657], [8.084, 5.656, 6.516], [2.458, 1.23, 7.712], [3.577, 9.813, 13.564], [4.179, 6.344, 9.896], [4.621, 7.228, 5.421], [6.077, 2.235, 9.603], [8.967, 0.831, 7.1], [5.874, 5.94, 11.774], [6.476, 8.331, 10.655], [3.315, 2.557, 10.89], [7.81, 8.662, 6.718], [7.625, 8.585, 8.351], [8.19, 6.5, 10.526], [4.414, 5.44, 11.249], [7.646, 9.198, 9.837], [8.011, 5.58, 8.144], [2.859, 3.557, 5.683], [8.404, 7.239, 6.189], [8.767, 8.139, 13.893], [5.014, 1.647, 7.159], [9.171, 5.387, 15.483], [7.995, 4.292, 12.241], [6.356, 9.006, 6.086], [0.539, 3.223, 7.881], [4.599, 8.04, 7.884], [7.173, 1.724, 10.678], [9.836, 4.611, 10.307], [7.598, 7.584, 12.894], [5.016, 5.669, 5.835], [3.93, 6.607, 8.311], [6.875, 1.958, 12.255], [1.231, 7.378, 9.235], [2.478, 2.593, 12.296], [9.648, 1.973, 6.152], [4.716, 5.544, 7.413], [2.225, 3.022, 9.791], [10.43, 6.488, 8.868], [6.643, 5.344, 5.751], [5.637, 10.237, 8.674], [2.336, 6.854, 8.068], [2.965, 3.714, 7.294], [6.07, 1.26, 8.306], [8.526, 2.491, 10.248], [7.041, 7.022, 11.517], [10.417, 3.417, 6.362], [4.815, 8.59, 6.355], [7.858, 2.911, 13.153], [9.85, 0.458, 8.395], [9.216, 9.046, 10.213], [8.208, 8.0, 15.394], [3.853, 1.09, 10.56], [1.661, 7.249, 10.786], [3.967, 4.629, 5.088], [7.546, 1.38, 7.658], [0.984, 8.976, 8.96], [3.29, 2.208, 13.671], [3.644, 0.997, 6.57], [3.87, 9.921, 6.14], [9.304, 4.615, 6.131], [4.348, 3.856, 10.951], [1.226, 3.705, 5.379], [9.091, 5.791, 9.401], [9.132, 3.568, 11.275], [8.76, 9.914, 6.312], [3.258, 1.998, 5.323], [10.416, 10.038, 9.652], [3.504, 5.775, 12.576], [7.364, 0.157, 10.478], [9.404, 9.521, 13.433], [0.496, 0.335, 10.91], [2.073, 2.758, 8.247], [8.507, 7.759, 20.303], [3.249, 9.104, 22.09], [1.074, 1.63, 16.379], [5.248, 5.559, 19.459], [1.497, 7.99, 22.376], [3.493, 9.712, 18.938], [1.134, 3.893, 16.816], [5.292, 10.475, 20.027], [0.989, 5.657, 14.846], [1.423, 10.196, 16.806], [4.898, 2.515, 20.105], [2.933, 2.205, 18.098], [1.646, 8.89, 18.218], [7.599, 6.354, 16.424], [3.174, 7.383, 17.829], [10.248, 0.077, 23.478], [8.496, 4.174, 23.904], [4.995, 4.174, 23.912], [1.574, 7.536, 20.143], [8.499, 1.368, 23.853], [1.5, 9.428, 23.902], [4.919, 8.094, 20.103], [0.561, 7.164, 17.746], [6.671, 2.104, 17.923], [10.247, 9.104, 22.089], [8.496, 9.426, 23.904], [4.997, 6.617, 23.855], [3.249, 5.324, 23.48], [10.244, 1.327, 21.894], [3.249, 0.073, 23.481], [1.494, 6.618, 23.847], [5.906, 6.409, 15.174], [1.493, 1.37, 23.851], [9.986, 0.957, 19.835], [3.409, 6.493, 19.716], [8.342, 0.007, 19.395], [6.748, 0.075, 23.481], [3.25, 3.854, 22.09], [8.496, 2.739, 22.378], [8.484, 2.452, 20.303], [6.743, 3.855, 22.091], [3.249, 1.327, 21.898], [4.998, 9.425, 23.908], [3.34, 1.237, 19.76], [6.742, 6.578, 21.899], [3.925, 8.825, 12.301], [6.745, 9.106, 22.088], [1.568, 2.284, 20.321], [10.247, 6.576, 21.894], [8.496, 7.99, 22.378], [6.746, 5.323, 23.482], [10.121, 6.682, 19.555], [2.643, 4.983, 18.769], [6.845, 6.89, 19.468], [10.447, 4.804, 19.602], [4.414, 5.317, 14.487], [1.5, 4.176, 23.904], [3.248, 6.578, 21.897], [5.001, 1.368, 23.857], [3.816, 4.789, 16.376], [8.499, 6.615, 23.848], [2.044, 5.751, 16.598], [1.195, 3.566, 18.792], [10.248, 3.852, 22.089], [4.997, 7.987, 22.38], [1.499, 2.738, 22.377], [10.248, 5.324, 23.478], [0.971, 10.163, 19.578], [6.899, 1.324, 19.721], [6.384, 7.639, 17.705], [4.996, 2.737, 22.381], [6.746, 1.329, 21.897], [2.077, 1.855, 14.682], [4.298, 3.373, 14.097], [4.318, 9.56, 10.22], [8.349, 2.939, 16.571], [4.718, 7.972, 16.248], [4.29, 9.463, 14.953], [9.912, 1.623, 15.468], [10.169, 5.952, 14.734], [5.057, 3.764, 17.993], [1.929, 9.587, 13.586], [9.509, 2.564, 12.612], [4.615, 9.383, 19.662], [6.812, 4.547, 16.937], [9.995, 6.977, 13.776], [4.059, 0.842, 13.306], [8.383, 6.145, 18.411], [1.914, 7.383, 12.932], [10.341, 2.066, 18.164], [0.282, 0.584, 13.077], [3.139, 6.826, 15.061]]}, "structure_after_r2SCAN": {"cell_angstrom": [10.5, 10.5, 29.0], "elements": "O Si O Si O O O Si O O Si Si O O Si Si O Si O Si O O O O O O Si O O Si Si O Si O O O O O O O O O Si O Si Si Si Si O O O O O O O O Si Si O O O O Si Si O O Si O O O O Si O O Hf O Hf O O O O O O O Hf Hf O Hf O O O O O O O O O O O Hf O Hf O O O Hf Hf O Hf O Hf O O O O Hf O O O O O Hf Hf Hf O Hf O Hf O O O O O Hf Hf O Hf Hf Hf O Hf O Hf O O O Dy Dy Dy O O B Dy O O B O O O O Dy O Dy O", "tags": "10011010111001110001011000111001110010000001100101111000100010110011111012112111111111122212211122222221211122212221212122211111222121122221112211111111111111111111", "positions_angstrom": [[7.818, 2.786, 14.633], [8.084, 5.656, 6.516], [2.458, 1.23, 7.712], [3.817, 9.88, 13.513], [4.263, 6.361, 9.882], [4.621, 7.228, 5.421], [6.1, 2.205, 9.625], [8.967, 0.831, 7.1], [5.933, 5.904, 11.838], [6.516, 8.251, 10.637], [3.366, 2.544, 10.834], [7.81, 8.662, 6.718], [7.625, 8.585, 8.351], [8.247, 6.424, 10.537], [4.484, 5.408, 11.186], [7.668, 9.166, 9.842], [8.011, 5.58, 8.144], [2.859, 3.557, 5.683], [8.404, 7.239, 6.189], [9.0, 8.157, 13.736], [5.014, 1.647, 7.159], [9.526, 5.386, 15.286], [8.078, 4.223, 12.184], [6.356, 9.006, 6.086], [0.539, 3.223, 7.881], [4.599, 8.04, 7.884], [7.198, 1.661, 10.68], [9.869, 4.531, 10.189], [7.759, 7.587, 12.835], [5.016, 5.669, 5.835], [3.93, 6.607, 8.311], [7.004, 1.894, 12.269], [1.238, 7.385, 9.227], [2.723, 2.564, 12.348], [9.648, 1.973, 6.152], [4.716, 5.544, 7.413], [2.209, 3.015, 9.805], [10.43, 6.488, 8.868], [6.643, 5.344, 5.751], [5.637, 10.237, 8.674], [2.336, 6.854, 8.068], [2.965, 3.714, 7.294], [6.07, 1.26, 8.306], [8.552, 2.396, 10.195], [7.114, 6.985, 11.51], [10.417, 3.417, 6.362], [4.815, 8.59, 6.355], [8.031, 2.843, 13.103], [9.85, 0.458, 8.395], [9.239, 9.063, 10.218], [8.545, 8.036, 15.273], [3.838, 1.066, 10.464], [1.748, 7.288, 10.754], [3.967, 4.629, 5.088], [7.546, 1.38, 7.658], [0.984, 8.976, 8.96], [3.809, 2.252, 13.562], [3.644, 0.997, 6.57], [3.87, 9.921, 6.14], [9.304, 4.615, 6.131], [4.406, 3.845, 10.814], [1.226, 3.705, 5.379], [9.111, 5.751, 9.37], [9.189, 3.497, 11.173], [8.76, 9.914, 6.312], [3.258, 1.998, 5.323], [10.436, 10.048, 9.63], [3.568, 5.74, 12.49], [7.302, 0.084, 10.518], [9.589, 9.552, 13.28], [0.57, 0.37, 10.835], [2.073, 2.758, 8.247], [8.948, 7.733, 20.099], [3.689, 9.054, 21.875], [1.589, 1.624, 16.204], [5.688, 5.536, 19.248], [1.936, 7.939, 22.16], [3.803, 9.685, 18.876], [1.504, 3.951, 16.635], [5.745, 10.454, 19.68], [1.326, 5.829, 14.673], [1.873, 10.187, 16.628], [5.342, 2.507, 19.904], [3.354, 2.187, 17.895], [2.037, 8.858, 18.003], [7.972, 6.361, 16.258], [3.615, 7.361, 17.636], [10.687, 0.026, 23.263], [8.936, 4.124, 23.689], [5.434, 4.123, 23.697], [2.015, 7.461, 19.942], [8.938, 1.318, 23.638], [1.939, 9.378, 23.687], [5.334, 8.084, 19.911], [0.994, 7.116, 17.533], [7.128, 2.162, 17.725], [10.686, 9.054, 21.874], [8.935, 9.376, 23.689], [5.436, 6.567, 23.64], [3.688, 5.274, 23.265], [10.684, 1.277, 21.679], [3.689, 0.023, 23.266], [1.934, 6.568, 23.632], [6.278, 6.435, 15.009], [1.932, 1.319, 23.636], [10.4, 0.944, 19.604], [3.85, 6.467, 19.498], [8.748, 0.024, 19.139], [7.187, 0.024, 23.266], [3.689, 3.804, 21.874], [8.935, 2.688, 22.163], [8.919, 2.449, 20.088], [7.183, 3.805, 21.876], [3.688, 1.277, 21.683], [5.437, 9.375, 23.693], [3.808, 1.248, 19.545], [7.181, 6.528, 21.684], [4.087, 8.787, 12.311], [7.184, 9.056, 21.873], [1.986, 2.212, 20.091], [10.686, 6.526, 21.679], [8.935, 7.939, 22.163], [7.185, 5.273, 23.267], [10.559, 6.658, 19.362], [3.139, 4.919, 18.564], [7.285, 6.853, 19.28], [10.902, 4.786, 19.411], [4.8, 5.368, 14.24], [1.939, 4.126, 23.689], [3.688, 6.527, 21.682], [5.44, 1.318, 23.642], [4.207, 4.749, 16.096], [8.938, 6.565, 23.633], [2.454, 5.771, 16.394], [1.638, 3.562, 18.583], [10.688, 3.802, 21.874], [5.436, 7.937, 22.164], [1.938, 2.688, 22.162], [10.688, 5.274, 23.262], [1.162, 9.967, 19.348], [7.334, 1.335, 19.49], [6.786, 7.623, 17.544], [5.436, 2.687, 22.166], [7.185, 1.279, 21.682], [2.932, 2.026, 14.871], [4.872, 3.453, 13.71], [4.347, 9.533, 10.189], [8.821, 2.991, 16.432], [5.125, 8.006, 16.057], [4.507, 9.577, 14.924], [10.509, 1.665, 15.139], [10.484, 6.014, 14.547], [5.462, 3.781, 17.75], [2.164, 9.754, 13.541], [9.656, 2.545, 12.492], [5.003, 9.361, 19.47], [7.227, 4.556, 16.74], [10.235, 7.01, 13.576], [4.444, 0.834, 13.121], [8.812, 6.112, 18.22], [2.132, 7.446, 12.889], [10.786, 2.051, 17.932], [0.452, 0.625, 12.988], [3.541, 6.873, 14.908]]}, "notes_on_the_results": {"known_limit": "Where our DFT code holds a lanthanide's 4f shell in the core, it uses pslibrary's PAW files with an added f projector. That projector was set by agreement with VASP, so a repeat in VASP isn't wholly independent. "}, "run_times": ["melt and quench of 2 cells with the learned potential PET-MAD, 64 runs (164 atoms): 3,274 to 5,510 s each on 4 vCPUs (AMD EPYC).", "r²SCAN relaxation in our DFT code, 128 runs (164 atoms): 138 to 979 s each on 16 vCPUs (AMD EPYC, Intel Xeon).", "HSE06 single point in our DFT code, 4 runs (164 atoms): 504 to 807 s each on 16 vCPUs (AMD EPYC)."]}